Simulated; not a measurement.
{"formula": "Li3Ni2RuO6", "space_group": "C2/m", "property": "magnetic ordering temperature, exchange couplings and magnons", "method": {"name": "r²SCAN linear response, with a classical Monte Carlo", "program": "The DFT code and UppASD 6.0.2"}, "notes": ["The spins are turned slightly, with all the electrons free to relax, and the energy is mapped on E = −Σ J e·e over pairs of unit vectors, so a positive J favours parallel spins.", "The magnons are from linear spin-wave theory without anisotropy.", "The response leaves out the U with which the crystal was relaxed.", "The Curie–Weiss temperature is much rougher than an ordering temperature, and can have the wrong sign where couplings compete.", "A coupling's neighbours are the number of such pairs that an atom of its first site has, on average.", "The remaining notes are on the crystal's structure and ground state.", "r²SCAN+U can choose the wrong magnetic order, or give one to a crystal that really has none."], "caution": "Some of these results are doubtful; see the notes after them.", "values": {"neel_temperature_K": 52, "mean_field_temperature_K": 153, "curie_weiss_temperature_K": -269, "model_keeps_the_order": true, "magnon_bandwidth_meV": 55, "fastest_magnon_speed_km_per_s": 3.0, "slowest_magnon_speed_km_per_s": 1.9, "mean_spins_with_what_they_induce_μB": {"Ni": 1.87, "Ru": 2.73}, "chief_couplings": [{"pair": "Ni–Ni", "distance_Å": 2.96, "neighbours": 3, "spins": "parallel", "J_meV": 3.5}, {"pair": "Ni–Ni", "distance_Å": 5.12, "neighbours": 6, "spins": "parallel", "J_meV": -0.27}, {"pair": "Ni–Ni", "distance_Å": 5.91, "neighbours": 3, "spins": "parallel", "J_meV": -1.0}, {"pair": "Ni–Ru", "distance_Å": 2.96, "neighbours": 3, "spins": "opposed", "J_meV": -11.9}, {"pair": "Ni–Ru", "distance_Å": 5.06, "neighbours": 2, "spins": "parallel", "J_meV": -0.2}, {"pair": "Ru–Ru", "distance_Å": 5.07, "neighbours": 2, "spins": "opposed", "J_meV": -0.8}, {"pair": "Ru–Ru", "distance_Å": 5.12, "neighbours": 6, "spins": "parallel", "J_meV": -6.4}]}, "structure": {"cell": {"a": 5.123, "b": 8.864, "c": 5.071, "beta": 109.84}, "sites": [["Li", "2a", 0, 0, 0], ["Li", "4g", 0, 0.3313, 0], ["Ni", "4h", 0, 0.1667, 0.5], ["Ru", "2d", 0, 0.5, 0.5], ["O", "4i", 0.2591, 0, 0.7288], ["O", "8j", 0.2366, 0.341, 0.733]], "relaxed_in": "r²SCAN+U (U = 2.4 eV on Ni)", "starting_structure": "a calculated one from the Alexandria database"}, "ground_state": {"method": "r²SCAN+U", "program": "dft", "energy_above_hull_meV_per_atom": 0, "magnetic_order": "antiferromagnetic"}, "notes_on_the_results": {"notes": ["In this calculation it is an insulator.", "All of one atom's couplings add up to: Ni +41.6, Ru +35.3 meV. In such a sum each counts as positive where it favours this order. The model fades them out between 7 and 14 Å, and each sum is of the faded ones, though the chief couplings are given whole. In the model, parallel spins lie 49 meV per spin above this order, with the structure held.", "In the model this order is stable against every small turn, so no spiral, canting or other order lies lower.", "In one direction its order has next to no stiffness, since its layers or chains are hardly coupled or since couplings cancel, and a lone layer or chain of such spins never quite orders. So the Monte Carlo's figure is only an estimate: the temperature at which the order spreads across the finite sample that was simulated, or across one of its layers. Whether and where the real crystal orders would depend on its anisotropy and on quantum fluctuations, which are left out. Couplings that oppose this order cancel 31% of those that favour it. The Monte Carlo's figure is sensitive to errors in that share.", "The response is on a k-mesh of 147 points, with a smearing of 0.05 eV.", "Moments on 4d and 5d elements, here Ru, often shrink when they're turned far, which this model leaves out.", "With the same couplings, quantum spins that all had one S would have mean-field and Curie–Weiss temperatures (S + 1)/S times as large as these classical ones. But the model's moments differ in size, and if the real spins do too, no such factor holds.", "For Cr, Mn, Fe and Ni, r²SCAN's couplings are usually too strong (judging by Alaei et al., arXiv:2504.15764). Classical spins order too low, which partly hides that in the temperature.", "The remaining notes are on the crystal's structure and ground state.", "The crystal has moments on Ru, which has no U, and in our tests on such compounds the gap in r²SCAN+U was typically a third of HSE06's.", "The ground state leaves out spin–orbit coupling, which is strong on Ru, and can change or remove the moments, and with them the order and any gap."]}, "run_times": {"this_property": ["r²SCAN single point (24 atoms, 75 k-points, spin-polarised, light settings): 10 s on 16 vCPUs (Intel Xeon).", "r²SCAN single point with exchange couplings (24 atoms, 147 k-points, spin-polarised): 3.5 min on 16 vCPUs (Intel Xeon).", "UppASD, classical Heisenberg Monte Carlo temperature scan with the model's ground state and spin waves (6 spins and 918 couplings per cell, supercells of some thousands of spins): 1.9 min on 2 vCPUs (Intel Xeon).", "Together these used 62 vCPU-minutes."]}}